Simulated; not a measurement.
{"formula": "NaAu(CN3S2)2·3H2O", "space_group": "P-1", "property": "surface energy and band edges", "of": {"face": "(1 0 0)", "termination": "H (out of N2H2), with N2H (out of N2H2) at 0.65 Å and NSHO2 at 0.86 Å beneath it as cut"}, "method": {"name": "r²SCAN+rVV10 on a slab", "program": "dft"}, "notes": ["The cut isn't flat, but goes round some atoms.", "The cut breaks 2.4 Na–O (2.44 to 2.45 Å) bonds per nm², besides 1.2 H···N (2.10 Å) hydrogen bonds, for the two new faces together.", "The slab is bare and stoichiometric. A learned potential (PET-OMat) chose its cut and starting positions, from which r²SCAN+rVV10 relaxed it.", "The values leave out spin–orbit coupling.", "The remaining notes are on the crystal's structure and ground state.", "In our tests on compounds of Rh, Ir, Pd, Pt or Au with oxygen or a halogen, the gap in r²SCAN+rVV10 was typically 30 to 50% narrower than HSE06's, which may itself be too wide."], "caution": "Some of these results are doubtful; see the notes after them.", "structure": {"cell": {"a": 3.647, "b": 12.289, "c": 13.911, "alpha": 101.39, "beta": 92.59, "gamma": 98.99}, "sites": [["Na", "2i", 0.2148, 0.2835, 0.3777], ["Au", "2i", 0.184, 0.3887, 0.9683], ["C", "2i", 0.0442, 0.7319, 0.2565], ["C", "2i", 0.2518, 0.2395, 0.1262], ["O", "2i", 0.2186, 0.5914, 0.6453], ["O", "2i", 0.338, 0.3796, 0.5461], ["O", "2i", 0.3411, 0.8377, 0.5923], ["N", "2i", 0.1168, 0.7541, 0.3546], ["N", "2i", 0.2641, 0.1956, 0.2065], ["N", "2i", 0.3124, 0.8568, 0.3885], ["N", "2i", 0.3548, 0.0927, 0.1863], ["N", "2i", 0.3989, 0.9169, 0.3253], ["N", "2i", 0.4113, 0.0535, 0.0972], ["H", "2i", 0.1802, 0.328, 0.5798], ["H", "2i", 0.2554, 0.5183, 0.6075], ["H", "2i", 0.2126, 0.5811, 0.7125], ["H", "2i", 0.353, 0.8598, 0.5289], ["H", "2i", 0.4093, 0.9087, 0.6396], ["H", "2i", 0.4118, 0.6221, 0.429], ["S", "2i", 0.1504, 0.3713, 0.1296], ["S", "2i", 0.2131, 0.3923, 0.804], ["S", "2i", 0.2303, 0.846, 0.2108], ["S", "2i", 0.3523, 0.1475, 0.026]], "relaxed_in": "r²SCAN+rVV10", "starting_structure": "a measured one from the Crystallography Open Database", "slab": {"atoms": 138, "thickness_A": 10.8, "surface_cell": {"a": 12.29, "b": 13.91, "gamma": 101.4}}}, "values": {"surface_energy_J_per_m2": null, "ionisation_energy_eV": null, "electron_affinity_eV": null}, "ground_state": {"method": "r²SCAN+rVV10", "program": "dft", "energy_above_hull_meV_per_atom": 243, "magnetic_order": "none"}, "notes_on_the_results": {"notes": ["More than 3.5 Å below the face, neighbouring atoms move 0.5 Å against each other as the slab relaxes, so it may no longer be a piece of this crystal. So its figures are unreliable, and none is given as a value."], "on_the_method": {"known_error": "None applies, since it gives no value."}}, "run_times": {"this_property": ["The learned potential PET-OMat, first guess at the structure, which DFT may not use (46 atoms): 14 s on 4 vCPUs (Intel Xeon).", "The learned potential PET-OMat, screening and relaxations of candidate slabs, 4 runs: from 3.5 min (at most 128 atoms, 1 face) to 23 min (at most 200 atoms, 7 faces) on 16 vCPUs, summing to 43 min.", "r²SCAN+rVV10 relaxation in a fixed cell, 9 runs (cell with vacuum): from 53 s (46 atoms, 10 k-points, 7 steps) to 5.2 min (138 atoms, 4 k-points, 10 steps) on 16 vCPUs, summing to 19 min.", "r²SCAN+rVV10 single point, 16 runs: from 7 s (46 atoms, 28 k-points) to 2.0 min (230 atoms, 4 k-points, cell with vacuum) on 16 vCPUs, summing to 9.7 min.", "r²SCAN+rVV10 single point with band energies, 5 runs: from 17 s (46 atoms, 20 k-points, bands at 1 k-point) to 5.7 min (230 atoms, 4 k-points, bands at 14 k-points, cell with vacuum) on 16 vCPUs, summing to 9.0 min.", "HSE06 single point with band energies (46 atoms, 20 k-points, bands at 2 k-points): 71 s on 32 vCPUs (Intel Xeon).", "HSE06 single point, 4 runs (cell with vacuum): from 47 s (138 atoms, 1 k-point) to 65 s (46 atoms, 4 k-points) on 16 vCPUs, summing to 3.6 min.", "Together these used 23 vCPU-hours.", "These runs were for 5 cuts of its faces together."]}}